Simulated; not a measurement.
{"formula": "CdZnSeS", "space_group": "P3m1", "property": "large polarons", "method": {"name": "r²SCAN, by Fröhlich's model and Feynman's solution of it, from the band masses, the Born charges and the vibrations at Γ", "program": "dft", "known_error": "In our tests on six simple semiconductors and halides, the electrons' coupling lay within 20% of the value that follows from measurements in five (listed by Devreese, arXiv:cond-mat/0004497) and was half of it in CuCl (whose measured phonon we took from memory), and holes, edges of d or f bands and compounds of Pb, Bi or Po weren't tested."}, "notes": ["Spin–orbit coupling is left out. Where an edge is made of the levels of Se, other than s levels, it can change that carrier's mass severalfold, and the other values change with the mass.", "Masses are in electron masses, at the polar phonons' energy from each band edge, and α is the Fröhlich coupling. The model leaves out short-range forces, which can trap a carrier whatever its α.", "The remaining notes are on the crystal's structure and ground state.", "The gap in r²SCAN is typically 20 to 30% too narrow, by our tests."], "caution": "Some of these results are doubtful; see the notes after them.", "values": {"electron_frohlich_coupling": 0.487, "electron_polaron_binding_meV": 16, "electron_polaron_mass_m_e": 0.16, "hole_frohlich_coupling": 1.15, "hole_polaron_binding_meV": 38, "hole_polaron_mass_m_e": 1.2, "mean_longitudinal_polar_phonon_meV": 33}, "structure": {"cell": {"a": 4.041, "c": 6.775}, "sites": [["Cd", "1a", 0, 0, 0], ["Zn", "1b", "1/3", "2/3", 0.4721], ["Se", "1b", "1/3", "2/3", 0.833], ["S", "1a", 0, 0, 0.3733]], "relaxed_in": "r²SCAN", "starting_structure": "a calculated one from the Materials Project"}, "ground_state": {"method": "r²SCAN", "program": "dft", "energy_above_hull_meV_per_atom": 87, "magnetic_order": "none"}, "notes_on_the_results": {"notes": ["ε∞ is 6.01 and ε₀ is 9.63, and 1/ε∞ − 1/ε₀, as a mean over directions, is 0.0627. The longitudinal polar modes that screen most lie between 30 and 37 meV.", "Electrons, at Γ: the conductivity mass is 0.14, and α uses ⟨√m⟩² = 0.14. Summed over the polar modes, α is 0.49, and with a mean phonon of 33 meV the length √(ħ/2mω) is 28.4 Å. The polaron is bound by 16.0 meV, and its mass is 0.16.", "Holes, at Γ: the conductivity mass is 0.95, and α uses ⟨√m⟩² = 0.81, over 2 bands. Summed over the polar modes, α is 1.15, and with a mean phonon of 33 meV the length √(ħ/2mω) is 12.0 Å. The polaron is bound by 38.2 meV, and its mass is 1.2. With the band's anisotropy, the coupling is taken to add to the polaron's mass as α = 1.38 would in a round band. By direction and band, the masses run from about 0.14 to 2.5 or more, so one mass stands for them only roughly.", "With so narrow a calculated gap, ε∞ and a light band's mass can be far off, and the polarons' values with them."]}, "run_times": {"this_property": ["r²SCAN DFPT Γ-point phonons, permittivity and Born charges with their ground state (4 atoms, 288 k-points, 1,125-point k-mesh for the density and further k-points of its own for the field's response): 34 s on 16 vCPUs (AMD EPYC).", "r²SCAN single point with band energies (4 atoms, 144 k-points, bands at 56 k-points): 8 s on 4 vCPUs (AMD EPYC).", "Together these used 9.6 vCPU-minutes."]}}